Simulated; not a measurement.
{"formula": "Ca2NiIrN2", "space_group": "Pmmm", "property": "magnetic ground state among collinear orders", "method": {"name": "r²SCAN", "program": "dft", "known_error": "On metals of V to Ni other than oxides and halides in our tests, it told rightly whether a magnet has a net moment or is an antiferromagnet in 82 of 96, made strong magnets' net moments 14% too large on average, and gave moments to 13 of 22 that have no magnetic order. Its competing phases and elements may have used any of our builds. Put on one zero, their energies agreed within 0.13 meV per atom in nine of ten, but about one magnetic run in fifty ended in another state."}, "notes": ["The moments are spins alone, and a site's is that within a sphere whose radius is about 0.4 of its atom's shortest bond.", "A label such as N2 counts that element's sites, in the structure's order.", "The values with spin–orbit coupling rest on a further run, with no atom moved and the spins started along c. All the others leave it out."], "caution": "Some of these results are doubtful; see the notes after them.", "structure": {"cell": {"a": 3.523, "b": 3.712, "c": 7.156}, "sites": [["Ca", "2q", 0, 0, 0.244], ["Ni", "1f", 0.5, 0.5, 0], ["Ir", "1h", 0.5, 0.5, 0.5], ["N", "1d", 0.5, 0, 0.5], ["N", "1e", 0, 0.5, 0]], "relaxed_in": "r²SCAN", "starting_structure": "a calculated one from the Open Quantum Materials Database"}, "values": {"magnetic_order": "antiferromagnetic", "kind_of_order_is_decided_in_this_method": false, "net_moment_μB_per_formula_unit": 0.0, "site_moments_μB": {"Ni": [0.1, -0.1], "N2": [0.03, -0.03]}, "with_spin_orbit": {"sizes_of_spin_moments_μB": {"Ni": 0.15}}, "without_it_on_the_same_k_points": {"sizes_of_spin_moments_μB": {"Ni": 0.16}}, "list_of_orders": [{"order": "parallel spins", "energy_meV_per_magnetic_atom": 0}, {"order": "no moments", "energy_meV_per_magnetic_atom": 1.2}, {"order": "the ground state's order (spins opposed in all of the Ni–Ni pairs at 7.15 Å)", "energy_meV_per_magnetic_atom": 1.5}]}, "ground_state": {"method": "r²SCAN", "program": "dft", "energy_above_hull_meV_per_atom": 28}, "notes_on_the_results": {"notes": ["By their coarse meshes of k-points, the list's energies can be several meV off.", "The crystal lies 28 meV per atom above another structure of this formula, one from our own calculations in space group P4_2/mnm.", "The magnetic order is undecided, since the lowest states are too close to rank with confidence. The values are for one of them. Spins are parallel out to 7.05 Å, and opposed in all of the Ni–Ni pairs at 7.16 Å and in none at 7.42 Å. The spins form alternating (001) layers, 7.2 Å apart. The pairs that N bridges at over 140° are Ni–N–Ni at 3.52 Å (180°), all parallel. Only some starts reach its moments, and DFT often gives such a metal moments that the real one lacks, so this one's may not be real.", "This is the lowest state found from ten collinear starts. The list's distances and energies, per Ni, are from rougher runs with fewer k-points, on the structure relaxed from parallel spins. With the two compared states relaxed and with the full k-points, this state lies 1.3 meV per Ni below the state without moments."]}}